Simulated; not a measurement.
{"formula": "TlAgMoO4", "space_group": "P2_1/m", "property": "relaxed structure and formation energy", "method": {"name": "r²SCAN", "program": "our DFT code", "known_error": "On oxides and halides in our tests, it missed measured formation enthalpies by 0.07 eV per atom and volumes by 1% on average. Its competing phases and elements may have used any of our builds. Put on one zero, their energies agreed within 0.13 meV per atom in nine of ten, but about one magnetic run in fifty ended in another state."}, "notes": ["The values with spin–orbit coupling rest on a further run, with no atom moved. All the others leave it out. In our tests on six compounds, our DFT code and VASP differed by 0.01 eV per atom on average in the coupling's effect on the formation energy.", "The hull is built from a list of measured and predicted phases of these elements, in the same method. Most of those were relaxed by a learned potential and then loosely by DFT, which in a few left the potential's cell as it was.", "In our tests the cohesive energies of 22 transition metals missed by 0.4 eV per atom on average, and a compound carries its elements' errors in proportion.", "Without spin–orbit coupling, which lowers free atoms of Tl, Pb, Bi and Po, the cohesive energy is too high.", "A label such as O1 counts that element's sites, in the structure's order.", "The formation energy is relative to hcp Tl, fcc Ag, bcc Mo and O₂ molecules.", "Our list of phases has no other structure of this formula, so none was compared.", "r²SCAN puts Cu's and Ag's filled d levels too high, so such a compound's gap is typically 0.8 to 1.5 eV too narrow, and can close."], "structure": {"cell": {"a": 6.652, "b": 6.205, "c": 6.653, "beta": 104.9}, "sites": [["Tl", "2e", 0.0579, 0.25, 0.2534], ["Ag", "2e", 0.591, 0.25, 0.1681], ["Mo", "2e", 0.6163, 0.25, 0.7034], ["O", "2e", 0.3526, 0.25, 0.5699], ["O", "2e", 0.7712, 0.25, 0.525], ["O", "4f", 0.3235, 0.5157, 0.1342]], "relaxed_in": "r²SCAN", "before_relaxation": {"source": "a calculated one from the Alexandria database", "space_group": "P2_1/m", "cell": {"a": 6.565, "b": 6.626, "c": 6.765, "beta": 103.5}, "sites": [["Tl", "2e", 0.0524, 0.25, 0.2587], ["Ag", "2e", 0.5594, 0.25, 0.1461], ["Mo", "2e", 0.6021, 0.25, 0.698], ["O", "2e", 0.3273, 0.25, 0.5947], ["O", "2e", 0.7358, 0.25, 0.4952], ["O", "4f", 0.3221, 0.5266, 0.1427]]}}, "values": {"formation_energy_eV_per_atom": -1.445, "energy_above_hull_meV_per_atom": 50, "cohesive_energy_eV_per_atom": 4.58, "band_gap_eV": 2.8, "gap_is_direct": false, "least_direct_gap_eV": 2.83, "density_g_per_cm3": 5.91, "volume_Å3_per_atom": 18.96, "magnetic_order": "none", "formation_energy_with_spin_orbit_eV_per_atom": -1.419, "band_gap_with_spin_orbit_eV": 2.72, "least_direct_gap_with_spin_orbit_eV": 2.74, "dimensions_of_bonding": 3, "is_polar": false, "nearest_neighbours_Å": {"Mo–O": 1.75, "Ag–O": 2.37, "Tl–O": 2.48}, "neighbours": {"Tl": "4 O (1 at 2.48, 2 at 2.68 and 1 at 2.95 Å) and 1 Ag at 3.01 Å [TlO₄, all to one side, with angles of 76, 79, 89 and 140°; 4 more O at 3.44 to 3.50 Å]", "Ag": "5 O (1 at 2.37, 2 at 2.39 and 2 at 2.66 Å) and 1 Tl at 3.01 Å", "Mo": "4 O (1 at 1.75, 1 at 1.76 and 2 at 1.79 Å) [MoO₄ tetrahedron]", "O1": "1 Mo at 1.75 Å and 1 Tl at 2.48 Å (Mo–O–Tl 154°)", "O2": "1 Mo at 1.76 Å, 1 Ag at 2.37 Å (Mo–O–Ag 116°) and 1 Tl at 2.95 Å", "O3": "1 Mo at 1.79 Å, 2 Ag at 2.39 and 2.66 Å and 1 Tl at 2.68 Å"}, "shortest_distances_of_other_pairs_Å": {"Ag–Mo": 3.14, "Tl–Mo": 3.75, "Ag–Ag": 3.83}, "lowest_mixture_of_other_formulas": [{"formula": "Ag2MoO4", "space_group": "Fd-3m", "share_of_atoms": 0.5, "formation_energy_eV_per_atom": -1.314, "structure_is_from": "the Materials Project"}, {"formula": "Tl2MoO4", "space_group": "C2", "share_of_atoms": 0.5, "formation_energy_eV_per_atom": -1.676, "structure_is_from": "the Materials Project"}], "energy_above_that_mixture_meV_per_atom": 50}, "notes_on_the_results": {"notes": ["DFT reaches this structure both by itself and after a learned potential has taken the relaxation's first steps. No distortion of lower symmetry was looked for, except any that an order of spins or orbitals brings, so the crystal may be unstable against one.", "Through its 4 O, Tl shares an edge with 1 Ag, and corners with 3 Ag and 4 Mo. Through its 5 O, Ag shares edges with 1 Tl, 2 Ag and 1 Mo, and corners with 3 Tl and 3 Mo. Through its 4 O, Mo shares an edge with 1 Ag, and corners with 4 Tl and 3 Ag.", "No moments survive from a start with parallel spins.", "The band gap is indirect, from a point near k = (0.41, 0, 0.26) to the zone-boundary point k = (0.5, 0, 0). At their nearest, the two edges' k-points lie 0.24 Å⁻¹ apart. The least direct gap lies at the zone-boundary point k = (0.5, 0, 0). Here k is in the reciprocal axes of the conventional cell."]}, "run_times": {"relaxation_and_ground_state": ["The learned potential PET-MAD, first guess at the structure, which DFT may not use (14 atoms): 13 s on 4 vCPUs (AMD EPYC).", "Our DFT code, r²SCAN single point, 4 runs (14 atoms): from 11 s (24 k-points) to 34 s (144 k-points) on 4 vCPUs (Intel Xeon), summing to 89 s.", "Our DFT code, r²SCAN relaxation, 2 runs (14 atoms, 36 k-points, 8 steps): 5 to 6 s each on 16 vCPUs (AMD EPYC).", "Our DFT code, r²SCAN relaxation (14 atoms, 3×3×3 k-mesh, 6 steps): 18 s on 4 vCPUs (Intel Xeon).", "Our DFT code, r²SCAN single point with band energies (14 atoms, 36 k-points, bands at 101 k-points): 4 s on 16 vCPUs (AMD EPYC).", "Our DFT code, r²SCAN single point with band energies, 3 runs (14 atoms, 36 k-points): from 12 s (bands at 10 k-points) to 17 s (bands at 17 k-points) on 4 vCPUs (Intel Xeon), summing to 44 s.", "Our DFT code, r²SCAN+SOC single point with band energies (14 atoms, 24 k-points, bands at 14 k-points): 15 s on 16 vCPUs (Intel Xeon).", "Together these used 19 vCPU-minutes."]}}